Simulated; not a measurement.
{"formula": "Au2GeSb", "space_group": "Pmmn", "property": "Bader charges", "method": {"name": "r²SCAN, with Bader's analysis of the density", "program": "our DFT code", "known_error": "In our tests on over 100 crystals, our DFT code's and VASP's mean charges of an element differed by 0.01 e in the median, and by about 0.3 e at most, in perchlorates, where our DFT code's match a calculation with all the electrons."}, "notes": ["A Bader charge is not an oxidation state: in a salt it's usually smaller, and in an alloy it also counts how the atoms share the space.", "Our own script averages the atoms' charges, and gives any maximum of the density on a bond between two like atoms of a non-metal or metalloid to those atoms.", "Electrons between the atoms, as in an electride, count as an atom's unless the density has a maximum there.", "The values leave out spin–orbit coupling."], "structure": {"origin_choice": 2, "cell": {"a": 4.202, "b": 5.577, "c": 7.409}, "sites": [["Au", "4e", 0.25, 0.5027, 0.2282], ["Ge", "2a", 0.25, 0.25, 0.9183], ["Sb", "2b", 0.25, 0.75, 0.5863]], "relaxed_in": "r²SCAN", "starting_structure": "a calculated one from the Alexandria database"}, "values": {"mean_charges_e": {"Au": -0.46, "Ge": 0.47, "Sb": 0.45}, "mean_basin_volumes_Å3": {"Au": 22.1, "Ge": 17.8, "Sb": 24.8}}, "ground_state": {"method": "r²SCAN", "program": "our DFT code", "energy_above_hull_meV_per_atom": 112, "magnetic_order": "none"}, "run_times": {"this_property": ["Our DFT code, r²SCAN single point with Bader charges (8 atoms, 540 k-points): 30 s on 4 vCPUs (AMD EPYC)."]}}